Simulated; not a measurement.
{"formula": "Mg4AuBi", "space_group": "P4/mmm", "property": "plasma frequency and Fermi velocity", "method": {"name": "r²SCAN", "program": "The DFT code and BoltzTraP2 26.3.1", "known_error": "In our tests on 28 metals, its plasma frequencies missed the measured ones by 13% in the median and were mostly too high, most of all in the magnets Fe and FeSn, at 1.7 and 2.6 times the measured."}, "notes": ["BoltzTraP2 interpolated the bands from 144 irreducible k-points. The sums over the Fermi surface are at 300 K, without spin–orbit coupling. The plasma frequency is Drude's, unscreened. All electrons are taken to have one mean free path λ, which isn't calculated. Correlations that make electrons heavier are left out."], "values": {"plasma_frequency_eV": 4.64, "rms_fermi_velocity_1e5_m_per_s": 8.0, "resistivity_times_mean_free_path_1e-16_ohm_m2": 19.2, "lowest_plasma_frequency_eV": 4.57, "highest_plasma_frequency_eV": 4.67, "resistivity_times_mean_free_path_along_best_axis_1e-16_ohm_m2": 18.5, "resistivity_times_mean_free_path_along_worst_axis_1e-16_ohm_m2": 20.6}, "structure": {"cell": {"a": 4.575, "c": 7.017}, "sites": [["Mg", "4i", 0, 0.5, 0.2207], ["Au", "1a", 0, 0, 0], ["Bi", "1d", 0.5, 0.5, 0.5]], "relaxed_in": "r²SCAN", "starting_structure": "a calculated one from the Alexandria database"}, "ground_state": {"method": "r²SCAN", "program": "dft", "energy_above_hull_meV_per_atom": 19, "magnetic_order": "none"}, "notes_on_the_results": {"notes": ["The plasma frequency is 4.67 eV in the ab plane and 4.57 along c, with a root mean square of 4.64. On their own k-mesh, these sums have 0.31 states per eV and atom at the Fermi level.", "The resistivity times λ is 18.5 × 10⁻¹⁶ Ω m² in the ab plane and 20.6 along c, with a harmonic mean of 19.2."]}, "run_times": {"this_property": ["r²SCAN single point with band energies, 2 runs (6 atoms, 294 k-points): 9 s (bands at 60 k-points) and 12 s (bands at 144 k-points) on 4 vCPUs (AMD EPYC).", "r²SCAN single point with band energies (6 atoms, 294 k-points, bands at 320 k-points): 7 s on 16 vCPUs (AMD EPYC).", "BoltzTraP2, band interpolation and Boltzmann transport, 2 runs (6 atoms, 3 bands): 10 s (60 irreducible k-points) and 11 s (144 irreducible k-points) on 4 vCPUs (Intel Xeon).", "Together these used 4.7 vCPU-minutes."]}}